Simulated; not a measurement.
{"step": "AlF* + H* → Al* + HF*", "face": "RuAl(110)", "about": "Part of a network of reactions for the thermal atomic layer deposition of RuAl on itself. The slab was cut from the crystal at rev-vdW-DF2's lattice (a = 2.993 Å), and is 6.3 Å thick, with its lowest 50% of atoms held and Al and Ru outermost. In rev-vdW-DF2 its surface energy is 42% above that of the lowest face that was tried, (100), at chemical potentials midway between those of the film's equilibria with its two neighbouring solids. In rev-vdW-DF2's tests of this slab with Cl, CO and an adatom, a finer k-mesh than the energies' moved an energy of adsorption by up to 0.007 eV (0.4%), a wider cell (where the site was the same) by 0.01 eV (0.6%), and more held layers by 0.05 eV (2.7%), where the percentages are of those energies' mean size. The clean slab has no moment in rev-vdW-DF2, but r²SCAN+rVV10 has a magnetic state that is 1 meV an atom lower, which isn't used.", "method": "Plane-wave PAW DFT in our DFT code. rev-vdW-DF2 made the structures and vibrations, from starts that learned potentials proposed, and r²SCAN+rVV10, optB88-vdW and RPBE are single points on those structures. optB88-vdW is close kin to rev-vdW-DF2, so their agreement shows little, and RPBE has no dispersion, so it binds large fragments too weakly. A star marks what is adsorbed. Each fragment is alone in its cell on a clean face, where a film that grows is crowded and rough. Energies are electronic, with no zero-point energy unless they say so. The slab is Al32Ru32, with its lowest 32 atoms held, in a cell of 1.01 nm² by 22.5 Å, with a dipole correction. Its k-mesh is 2×2 shifted for structures and 3×3 for energies, which are extrapolated from a Gaussian smearing of 0.2 eV. Each energy had a search for lower electronic states. rev-vdW-DF2's also tested for a magnet, and the other methods have spin only where it found one. Wavenumbers are with the slab held still, so by the reduced mass the stretch of a bond to one of its atoms is too low, by up to about half where that atom is much the lighter. Reactants and products are each at their lowest found, and apart, from runs that aren't among those timed here. Atoms count as bonded within 1.22 times the sum of their covalent radii plus 0.1 Å, and hollows of different stacking aren't told apart.", "search": "The learned potential PET-MAD began 18 scans and 40 guesses with the bonds half made, and refined the lowest, which it also tried at 24 other places. Another learned potential climbed from 32 copies of the lowest tops. DFT tried 2 of the lowest paths, and a lower one may exist. Moves between sites and conformers are taken to be faster than the step. One calculator jumped between all these structures, which is the likely cause of any warning on its trajectory's energy.", "known_errors": ["Against 15 barriers of small molecules on Ru, Rh, Ir and NiAl, derived from measurements (three are those of functionals that match molecular beams, one of them RPBE), the mean absolute error was 0.41 eV (46% of the mean size) in rev-vdW-DF2, 0.50 (55%) in r²SCAN+rVV10, 0.35 (39%) in optB88-vdW and 0.16 (18%) in RPBE. On average rev-vdW-DF2 put the 7 from the gas 0.56 eV (77%) too low, the 5 splittings on the surface 0.29 eV (31%) too low and the 3 recombinations 0.28 eV (22%) too high. In rev-vdW-DF2, 29 differences between them of over 0.2 eV (0.87 on average) were 58% off, and 86% had the right sign. So rev-vdW-DF2 missed our pass mark (0.2 eV and 25%, with differences under 50% off and 85% right in sign). RPBE met it. Trends between faces are barely tested. No measured case had a halogen, a precursor or a large ligand, or was on Mo or a silicide.", "In all 26 whole reactions that were checked against tabulated enthalpies (of metal halides, carbonyls and RuO₄), all four methods put the way from the gaseous precursor to the film too far uphill, by a mean 1.6 to 1.9 eV a molecule (47% to 57% of the mean size). Their spread doesn't show this error, and how it's shared among the steps is unknown.", "A random 162 steps were searched again on PET-MAD alone, about three times as hard and from another seed. In rev-vdW-DF2 its top was over 0.1 eV lower (about 14% of a typical barrier) in 24, and that much higher in 11. Only 10 of the lower ones were converged saddles that lead to the products, and those were at most 0.5 eV lower.", "As a test of the program alone, VASP made r²SCAN+rVV10 single points on the same structures for 1099 steps of smaller fragments without spin. Its barriers differed from our DFT code's by a mean 0.004 eV (0.6% of their mean size), and by at most 0.03."], "outcome": "The top is a saddle that was converged on DFT's forces, with a negative curvature along its mode. DFT relaxations from its two sides gave the structures before and after it. Those could stop at 0.05 eV/Å, so either may be a shelf and no true minimum.", "top_above_the_reactants_eV": {"rev-vdW-DF2": 2.26, "r²SCAN+rVV10": 2.53, "optB88-vdW": 2.29, "RPBE": 2.23, "range": "0.30 eV, 13% of their mean size (0.27 eV without RPBE)"}, "reaction_energy_eV": {"rev-vdW-DF2": 2.31, "r²SCAN+rVV10": 2.53, "optB88-vdW": 2.33, "RPBE": 2.33, "range": "0.22 eV, 9% of their mean size (0.22 eV without RPBE)", "signs": "agree"}, "rates": {"about": "By transition-state theory, at kT/h over the highest in free energy of the top and the two sides, with no tunnelling, diffusion or count of equivalent paths. Where two fragments meet, a constant is per site, and is to be multiplied by both coverages. The adsorbate's atoms vibrate harmonically on a rigid slab, with imaginary modes and those under 50 cm⁻¹ raised to that, which understates the entropy of what is loosely bound.", "°C": [200, 300, 400], "forward": {"rev-vdW-DF2_zero_point_change_to_the_top_eV": 0.05, "rev-vdW-DF2_prefactor_over_the_top_at_300_°C_per_s": "1.2e+13", "log10_rate_constant_per_s": {"rev-vdW-DF2": [-11.5, -7.2, -4.1], "r²SCAN+rVV10": [-14.5, -9.6, -6.2], "optB88-vdW": [-11.8, -7.4, -4.3], "RPBE": [-11.3, -7.0, -4.0], "range": [3.2, 2.6, 2.2], "range_without_RPBE": [3.0, 2.4, 2.1]}}, "backward": {"rev-vdW-DF2_zero_point_change_to_the_top_eV": 0.0, "rev-vdW-DF2_prefactor_over_the_top_at_300_°C_per_s": "1.2e+12", "log10_rate_constant_per_s": {"rev-vdW-DF2": [12.6, 12.5, 12.5], "r²SCAN+rVV10": [12.0, 12.0, 12.0], "optB88-vdW": [12.5, 12.4, 12.4], "RPBE": [13.0, 12.9, 12.7], "range": [1.0, 0.9, 0.7], "range_without_RPBE": [0.6, 0.5, 0.5]}}}, "in_rev-vdW-DF2": {"apart": {"AlF*": "Al to 2 Al and 2 Ru", "H*": "H to 2 Ru", "Al*": "Al to 2 Al and 2 Ru", "HF*": "no bond to the slab"}, "along_the_path": {"before": {"eV_against_the_top_on_the_structures_mesh": -2.31, "parting_Al1–F2_Å": 1.66, "forming_F2–H3_Å": 2.82, "bonded": "Al to 2 Al and 2 Ru; H to 1 Ru"}, "top": {"eV_against_the_top_on_the_structures_mesh": 0.0, "parting_Al1–F2_Å": 2.85, "forming_F2–H3_Å": 0.97, "bonded": "Al to 2 Al and 2 Ru"}, "after": {"eV_against_the_top_on_the_structures_mesh": -0.04, "parting_Al1–F2_Å": 3.96, "forming_F2–H3_Å": 0.97, "bonded": "Al to 2 Al and 2 Ru"}}, "at_the_top": {"bonds_to_the_slab_Å": {"Al1–Ru(s)": [2.41, 2.42], "Al1–Al(s)": [2.84, 2.84]}, "own_bonds_Å": {"F2–H3": 0.97}, "bader_charge_e": 0.92, "bader_charges_e": {"Al1": 1.06, "F2": -0.76, "H3": 0.62}, "work_function_eV": {"clean": 4.91, "with_it": 5.08}, "d_band_centre_of_the_bonded_atoms_when_clean_eV": -0.83, "largest_move_of_a_slab_atom_Å": 0.07, "wavenumbers_cm-1": "26i 33 100 146 210 294 439 492 3213", "structure_Å": "Al1 0.00 0.00 1.86; F2 -1.44 -2.07 3.20; H3 -1.55 -2.22 2.25; Al(s) -1.73 1.23 -0.03; Al(s) 1.74 -1.22 -0.03; Ru(s) 0.90 1.27 0.02; Ru(s) -0.89 -1.26 0.00"}}, "notes": ["In rev-vdW-DF2, optB88-vdW, RPBE the top lies below the reactants or the products, so the barrier is only the rise to the higher of those."], "run_times": ["a search for a fragment's poses with the learned potential PET-MAD (66 atoms): 78 s on 16 vCPUs (Intel Xeon).", "a search for a step's saddles with the learned potential PET-MAD (67 atoms): 1,196 s on 16 vCPUs (Intel Xeon).", "rev-vdW-DF2 search for a saddle and its ends in our DFT code, with the learned potential PET-MAD choosing the steps (67 atoms): 797 s on 16 vCPUs (Intel Xeon).", "rev-vdW-DF2 relaxation of a slab in our DFT code (64 atoms): 22 s on 16 vCPUs (AMD EPYC).", "rev-vdW-DF2 single point on a slab in our DFT code, with a search for lower electronic states, 3 runs (64 to 67 atoms): 40 to 566 s each on 16 vCPUs (AMD EPYC, Intel Xeon).", "r²SCAN+rVV10 single point on a slab in our DFT code, with a search for lower electronic states, 2 runs (64 to 67 atoms): 60 to 172 s each on 16 vCPUs (AMD EPYC, Intel Xeon).", "optB88-vdW single point on a slab in our DFT code, with a search for lower electronic states, 2 runs (64 to 67 atoms): 59 to 61 s each on 16 vCPUs (Intel Xeon).", "RPBE single point on a slab in our DFT code, with a search for lower electronic states, 2 runs (64 to 67 atoms): 22 to 28 s each on 16 vCPUs (Intel Xeon).", "searches for saddles and their ends with a learned potential, and not DFT (67 atoms): 33 s on one shared H100.", "rev-vdW-DF2 force constants of an adsorbate by finite differences in our DFT code (67 atoms): 169 s on 16 vCPUs (AMD EPYC)."]}